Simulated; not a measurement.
{"formula": "YMn4Se8", "space_group": "R-3m", "property": "electric field gradients and quadrupole couplings", "method": {"name": "r²SCAN", "program": "dft", "known_error": "In our tests on 74 crystals, none a known magnet or with a U, 83 quadrupole couplings lay typically 10% from the measured ones, but small ones can be far off, and in four salts with nearly degenerate d orbitals Fe's Mössbauer splittings were mostly 1.6 to 3 times too large."}, "notes": ["The gradients are for atoms at rest. Vzz is the tensor's principal value of largest size. A coupling is the size of eQVzz/h, for the isotope's tabulated quadrupole moment Q (Stone, IAEA, INDC(NDS)-0833, 2021). A site's number counts its element's sites in the structure's order.", "The gradients are those of the magnetic state, whose order, uneven filling of the orbitals or slight distortion can give a site a gradient or an asymmetry that the structure's symmetry forbids. Where it makes a site's atoms differ, the largest is given. An NQR line leaves out the hyperfine field of that order, which would split it.", "The remaining notes are on the crystal's structure and ground state.", "Without a U, r²SCAN can turn an insulating sulfide or selenide with moments into a metal, as r²SCAN did GaV₄S₈ in our tests, though most such metals had no gap in HSE06 either.", "r²SCAN can give a metal moments that are too large, or that the real one lacks, and can choose the wrong order."], "caution": "Some of these results are doubtful; see the notes after them.", "values": {"sites": {"Y": {"Vzz_1e21_V_per_m2": -3.99, "asymmetry": 0.0}, "Mn1": {"Vzz_1e21_V_per_m2": -0.18, "asymmetry": 0.0, "Vzz_axis": "along c", "isotope": "55Mn", "quadrupole_coupling_size_MHz": 1.42, "highest_NQR_line_MHz": 0.427}, "Mn2": {"Vzz_1e21_V_per_m2": -0.86, "asymmetry": 0.94, "Vzz_axis": "towards a neighbouring Se", "isotope": "55Mn", "quadrupole_coupling_size_MHz": 6.87, "highest_NQR_line_MHz": 1.83}, "Se1": {"Vzz_1e21_V_per_m2": -3.77, "asymmetry": 0.0}, "Se2": {"Vzz_1e21_V_per_m2": -12.7, "asymmetry": 0.08}}}, "structure": {"cell": {"a": 7.434, "c": 19.845}, "sites": [["Y", "3a", 0, 0, 0], ["Mn", "3b", 0, 0, 0.5], ["Mn", "9d", 0.5, 0, 0.5], ["Se", "6c", 0, 0, 0.2348], ["Se", "18h", 0.1644, 0.8356, 0.0942]], "relaxed_in": "r²SCAN", "starting_structure": "a calculated one from the Alexandria database"}, "ground_state": {"method": "r²SCAN", "program": "dft", "energy_above_hull_meV_per_atom": 62, "magnetic_order": "ferromagnetic"}, "notes_on_the_results": {"notes": ["At Mn2, a coarser mesh of k-points changes the gradient by 13%.", "By Löwdin's projections, Mn1's d orbitals hold 5.36 electrons, and dxy + dx²−y² − (dxz + dyz)/2 − dz² is 0.00, with z along the axis of Vzz; Mn2's d orbitals hold 5.36 electrons, and dxy + dx²−y² − (dxz + dyz)/2 − dz² is +0.01, with z along the axis of Vzz. These counts move charge from anions to cations, so they compare only between sites with like neighbours, and to about 0.03 electron. A positive imbalance makes Vzz more positive, but uneven p orbitals, which aren't counted, often outweigh it.", "At Y, Se1 and Se2, a coarser mesh of k-points may change the gradient by up to a quarter, or by 0.04 × 10²¹ V/m² where it is small.", "Where the asymmetry is near 1, Vzz's sign and axis say little.", "The remaining notes are on the crystal's structure and ground state.", "The Mn ions lie on a symmetry axis and, by a rough count from the net moment, may have their d level partly filled, and no run started from a Jahn–Teller distortion that alternates from ion to ion. So r²SCAN could have missed a gap that needs such a distortion, or an order of the orbitals or charges."]}, "run_times": {"this_property": ["r²SCAN single point with electric field gradients, 2 runs (13 atoms, spin-polarised): 31 s (7×7×7 k-mesh) and 49 s (9×9×9 k-mesh) on 16 vCPUs (AMD EPYC).", "r²SCAN single point (13 atoms, 400 k-points, spin-polarised): 76 s on 16 vCPUs (Intel Xeon).", "Together these used 42 vCPU-minutes."]}}